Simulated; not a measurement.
{"formula": "SnS", "space_group": "Cmcm", "property": "point defect", "of": {"defect": "Sn vacancy"}, "method": {"name": "HSE06 supercell at one k-point, with the atoms held where r²SCAN+rVV10 left them after a search in PBEsol, and corrected for its size", "program": "VASP 6.6.1, with our DFT code for the band gap and the permittivities, and pydefect 0.10.1 for the correction", "known_error": "This sort of defect wasn't checked systematically, but donors' levels deeper than 0.1 eV were 0.3 eV from measured ones on average, and anion vacancies' 0.5 eV."}, "notes": ["At a charge of 0 or above, the vacancy's holes can bond the anions around it in many ways. So further starting structures brought those anions together, or moved one towards the empty site. The most promising new structures, if any, were also relaxed in r²SCAN+rVV10, and count where it finds them clearly lower. A still lower one isn't ruled out.", "A shallow level's depth isn't the hybrid's own, since the model takes its mass and permittivity from the study in r²SCAN.", "The remaining notes are on the crystal's structure and ground state.", "A real form can lie above another if it is made at high pressure or temperature. DFT can also misrank two forms, as r²SCAN puts rutile above anatase, and hcp Co above bcc."], "caution": "Some of these results are doubtful; see the notes after them.", "values": {"host_band_gap_eV": 0.57, "stable_charges": [0, -1, -2], "transition_levels": [{"charges": "0/-1", "above_valence_band_eV": 0.0, "below_conduction_band_eV": 0.57, "kind": "shallow acceptor"}, {"charges": "-1/-2", "above_valence_band_eV": 0.0, "below_conduction_band_eV": 0.57, "kind": "shallow acceptor"}]}, "structure": {"cell": {"a": 4.062, "b": 11.565, "c": 4.063}, "sites": [["Sn", "4c", 0, 0.1251, 0.25], ["S", "4c", 0, 0.3476, 0.25]], "relaxed_in": "r²SCAN+rVV10", "starting_structure": "a measured one from the Crystallography Open Database"}, "ground_state": {"method": "r²SCAN+rVV10", "program": "our DFT code", "energy_above_hull_meV_per_atom": 23, "magnetic_order": "none"}, "notes_on_the_results": {"notes": ["By its imaginary polar vibration the perfect crystal would distort at 0 K, and these numbers are for the undistorted form.", "Charges from +2 to −2 were calculated, in a supercell of 48 atoms whose images lie 11.6 Å apart. There, at one mean-value k-point, away from Γ, VASP relaxed 30 defect structures with PBEsol, and then, with r²SCAN+rVV10, the best at each charge that the defect held. A relaxation stops, often at its first step in the second functional, once it is predicted to gain under 4 meV more in the first or 8 meV in the second, and that gain is counted. One that runs out of steps may have up to 50 meV left. The size correction (after Kumagai and Oba) uses a static permittivity taken as 20 to over 200 by axis. In our DFT code's perturbation theory with r²SCAN a polar vibration is imaginary, at 97i cm⁻¹, so the crystal has no static permittivity of its own, and that vibration is taken as real and very soft.", "VASP then ran HSE06 on two of the defect's structures and on the perfect cell, with the atoms held. Those are the states that were stable in r²SCAN or might become so, and the hybrid hasn't tested any other charge. The valence-band top is the perfect cell's highest level, moved by r²SCAN's step from its k-point to the true top, and the gap of 0.6 eV is HSE06's by our DFT code. These values leave out spin–orbit coupling, which narrows the ground state's gap by 0.02 eV.", "As the Fermi level rises through the gap, the defect's charge goes from 0 to −1, then −2. (0/−1) is shallow: no deeper state of its hole was found, and a hydrogen-like model with a calculated band mass of 0.13 free-electron masses binds it by under 0.01 eV. (−1/−2) is shallow: no deeper state of its hole was found, and a hydrogen-like model with a calculated band mass of 0.13 free-electron masses binds it by under 0.01 eV. No positive state was found to be stable in the gap.", "Counting from the valence-band top, the study from r²SCAN+rVV10's energies, in the same gap, has (0/−1) shallow, under 0.01 eV from the valence-band top by a hydrogen-like model; (−1/−2) shallow, under 0.01 eV from the valence-band top by a hydrogen-like model.", "At a charge of −2, its 5 nearest S (at first 2.57 to 2.89 Å away) move by up to 0.2 Å outwards.", "In HSE06 some of the charge is in a band at a charge of −1, so that state is left out.", "These further numbers aren't settled. A state at a charge of −1 isn't counted, since some of the charge is in a band. If it is counted, then by HSE06's own states, at −1 and −2, (−1/−2) lies 0.15 eV inside the valence band. The energy of so spread a hole depends on the cell. At its one k-point, the perfect crystal's highest filled level lies 0.31 eV below the valence-band top, and the hole gains up to 0.11 eV by exchange with itself.", "The remaining notes are on the crystal's structure and ground state.", "The crystal lies 23 meV per atom above another structure of this formula, a measured one (COD 8104281) in space group Pnma.", "In r²SCAN+rVV10, a gap as narrow as this crystal's is often half the real one, or less."]}, "run_times": {"this_property": ["Our DFT code, r²SCAN single point, 2 runs (4 atoms): 4 s (120 k-points) and 5 s (400 k-points) on 4 vCPUs.", "Our DFT code, r²SCAN single point with band energies, 5 runs (4 atoms): from 3 s (240 k-points, bands at 10 k-points) to 15 s (240 k-points, bands at 239 k-points) on 4 vCPUs, summing to 32 s.", "Our DFT code, HSE06 single point with band energies (4 atoms, 300 k-points, bands at 5 k-points): 73 s on 16 vCPUs (AMD EPYC).", "Our DFT code, r²SCAN DFPT Γ-point phonons, permittivity and Born charges with their ground state (4 atoms, 240 k-points, 750-point k-mesh for the density and further k-points of its own for the field's response): 39 s on 16 vCPUs (AMD EPYC).", "pydefect, finite-size charge corrections, 22 runs: 2 to 3 s each on 4 vCPUs (AMD EPYC), summing to 52 s.", "Its runs, timed or not, include those on the perfect crystal, and the semilocal search for the defect's structures."]}}